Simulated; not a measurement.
{"formula": "Li3Mg4Cu", "space_group": "P4/mmm", "property": "plasma frequency and Fermi velocity", "method": {"name": "r²SCAN", "program": "The DFT code and BoltzTraP2 26.3.1", "known_error": "In our tests on 28 metals, its plasma frequencies missed the measured ones by 13% in the median and were mostly too high, most of all in the magnets Fe and FeSn, at 1.7 and 2.6 times the measured."}, "notes": ["BoltzTraP2 interpolated the bands from 891 irreducible k-points. The sums over the Fermi surface are at 300 K, without spin–orbit coupling. The plasma frequency is Drude's, unscreened. All electrons are taken to have one mean free path λ, which isn't calculated. Correlations that make electrons heavier are left out."], "values": {"plasma_frequency_eV": 6.81, "rms_fermi_velocity_1e5_m_per_s": 9.79, "resistivity_times_mean_free_path_1e-16_ohm_m2": 10.8, "lowest_plasma_frequency_eV": 6.46, "highest_plasma_frequency_eV": 6.98, "resistivity_times_mean_free_path_along_best_axis_1e-16_ohm_m2": 9.83, "resistivity_times_mean_free_path_along_worst_axis_1e-16_ohm_m2": 13.3}, "structure": {"cell": {"a": 3.249, "c": 14.181}, "sites": [["Li", "1a", 0, 0, 0], ["Li", "2g", 0, 0, 0.2633], ["Mg", "2h", 0.5, 0.5, 0.1312], ["Mg", "2h", 0.5, 0.5, 0.3945], ["Cu", "1b", 0, 0, 0.5]], "relaxed_in": "r²SCAN", "starting_structure": "a calculated one from the Alexandria database"}, "ground_state": {"method": "r²SCAN", "program": "dft", "energy_above_hull_meV_per_atom": 16, "magnetic_order": "none"}, "notes_on_the_results": {"notes": ["The plasma frequency is 6.98 eV in the ab plane and 6.46 along c, with a root mean square of 6.81. On their own k-mesh, these sums have 0.35 states per eV and atom at the Fermi level.", "The resistivity times λ is 9.83 × 10⁻¹⁶ Ω m² in the ab plane and 13.3 along c, with a harmonic mean of 10.8."]}, "run_times": {"this_property": ["r²SCAN single point with band energies, 2 runs (8 atoms, 288 k-points): 14 s (bands at 63 k-points) and 19 s (bands at 144 k-points) on 4 vCPUs (Intel Xeon).", "r²SCAN single point with band energies, 5 runs (8 atoms, 288 k-points): from 9 s (bands at 360 k-points) to 20 s (bands at 320 k-points) on 16 vCPUs (Intel Xeon), summing to 62 s.", "BoltzTraP2, band interpolation and Boltzmann transport, 4 runs (8 atoms, 6 bands): from 10 s (360 irreducible k-points) to 17 s (891 irreducible k-points) on 4 vCPUs (AMD EPYC), summing to 59 s.", "Together these used 23 vCPU-minutes."]}}